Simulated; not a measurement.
{"series": "Responses to fields and strains: Al0.67Sc0.33N with n Zn on cation sites and n Hf on cation sites, in a cell of 48 formula units, stress-free", "what_changes": "the number n", "about": "These values are gathered from the members' own records, and the series may have further members that aren't given here. A pair of members is compared in the methods that have both. The methods disagree on it if two put it in opposite orders, each by more than any stated margin, and it's otherwise too close to tell if one is within that margin. Signs are counted likewise. A percentage is null where the mean size is within the margin. Agreement between methods doesn't show that they're right.", "quantities": [{"quantity": "the wurtzite phase's static permittivity along c", "methods_and_checks": ["DFT, for one domain at 0 K, from structures that the learned potential PET-MAD proposed. Each functional has its own relaxations. Against measurements, the static permittivity of stress-free cells in r²SCAN+rVV10 had errors of −35 to +15% (9 values) in AlN and its alloys."], "members": [{"member": "n = 0 (Al32Sc16N48)", "r²SCAN+rVV10": 12.93, "r²SCAN": 12.89, "PBEsol": 13.91, "LDA": 13.76, "HSE06": 12.78}, {"member": "n = 1 (Al30Sc16HfZnN48)", "r²SCAN+rVV10": 13.59, "r²SCAN": 13.54, "PBEsol": 14.68, "LDA": 14.56, "HSE06": 13.41}, {"member": "n = 2 (Al28Sc16Hf2Zn2N48)", "r²SCAN+rVV10": 13.86, "r²SCAN": 13.78, "PBEsol": 15.1, "LDA": 15.05, "HSE06": 13.66}, {"member": "n = 4 (Al24Sc16Hf4Zn4N48)", "r²SCAN+rVV10": 15.92, "r²SCAN": 15.72, "PBEsol": 18.02, "LDA": 19.23, "HSE06": 15.7}], "agreement": {"margin": 0.05, "all methods": {"on_each_member's_sign": {"agree": 4, "disagree": 0}, "on_each_pair's_order": {"agree": 6, "disagree": 0}}, "r²SCAN against r²SCAN+rVV10": {"on_each_member's_sign": {"agree": 4, "disagree": 0}, "on_each_pair's_order": {"agree": 6, "disagree": 0}, "mean_difference": -0.0925, "mean_absolute_difference_as_percent_of_the_mean_size": 0.7, "mean_absolute_difference_in_changes_between_members_as_percent_of_their_mean_size": 5.5}, "PBEsol against r²SCAN+rVV10": {"on_each_member's_sign": {"agree": 4, "disagree": 0}, "on_each_pair's_order": {"agree": 6, "disagree": 0}, "mean_difference": 1.35, "mean_absolute_difference_as_percent_of_the_mean_size": 9.6, "mean_absolute_difference_in_changes_between_members_as_percent_of_their_mean_size": 38.0}, "LDA against r²SCAN+rVV10": {"on_each_member's_sign": {"agree": 4, "disagree": 0}, "on_each_pair's_order": {"agree": 6, "disagree": 0}, "mean_difference": 1.58, "mean_absolute_difference_as_percent_of_the_mean_size": 11.2, "mean_absolute_difference_in_changes_between_members_as_percent_of_their_mean_size": 82.9}, "HSE06 against r²SCAN+rVV10": {"on_each_member's_sign": {"agree": 4, "disagree": 0}, "on_each_pair's_order": {"agree": 6, "disagree": 0}, "mean_difference": -0.188, "mean_absolute_difference_as_percent_of_the_mean_size": 1.3, "mean_absolute_difference_in_changes_between_members_as_percent_of_their_mean_size": 2.5}}}, {"quantity": "the wurtzite phase's e33, in C/m²", "methods_and_checks": ["DFT, for one domain at 0 K, from structures that the learned potential PET-MAD proposed. Each functional has its own relaxations. Against measurements, the constants e of stress-free cells in r²SCAN+rVV10 had errors of −13 to +24% (14 values) in AlN and its alloys."], "members": [{"member": "n = 0 (Al32Sc16N48)", "r²SCAN+rVV10": 2.52, "r²SCAN": 2.41, "PBEsol": 2.69, "LDA": 2.85, "HSE06": 2.53}, {"member": "n = 1 (Al30Sc16HfZnN48)", "r²SCAN+rVV10": 2.63, "r²SCAN": 2.51, "PBEsol": 2.81, "LDA": 2.99, "HSE06": 2.63}, {"member": "n = 2 (Al28Sc16Hf2Zn2N48)", "r²SCAN+rVV10": 2.7, "r²SCAN": 2.57, "PBEsol": 2.95, "LDA": 3.16, "HSE06": 2.7}, {"member": "n = 4 (Al24Sc16Hf4Zn4N48)", "r²SCAN+rVV10": 3.17, "r²SCAN": 3.01, "PBEsol": 3.64, "LDA": 4.24, "HSE06": 3.17}], "agreement": {"margin": 0.015, "all methods": {"on_each_member's_sign": {"agree": 4, "disagree": 0}, "on_each_pair's_order": {"agree": 6, "disagree": 0}}, "r²SCAN against r²SCAN+rVV10": {"on_each_member's_sign": {"agree": 4, "disagree": 0}, "on_each_pair's_order": {"agree": 6, "disagree": 0}, "mean_difference": -0.13, "mean_absolute_difference_as_percent_of_the_mean_size": 4.7, "mean_absolute_difference_in_changes_between_members_as_percent_of_their_mean_size": 7.9}, "PBEsol against r²SCAN+rVV10": {"on_each_member's_sign": {"agree": 4, "disagree": 0}, "on_each_pair's_order": {"agree": 6, "disagree": 0}, "mean_difference": 0.268, "mean_absolute_difference_as_percent_of_the_mean_size": 9.7, "mean_absolute_difference_in_changes_between_members_as_percent_of_their_mean_size": 48.0}, "LDA against r²SCAN+rVV10": {"on_each_member's_sign": {"agree": 4, "disagree": 0}, "on_each_pair's_order": {"agree": 6, "disagree": 0}, "mean_difference": 0.555, "mean_absolute_difference_as_percent_of_the_mean_size": 20.1, "mean_absolute_difference_in_changes_between_members_as_percent_of_their_mean_size": 114.9}, "HSE06 against r²SCAN+rVV10": {"on_each_member's_sign": {"agree": 4, "disagree": 0}, "on_each_pair's_order": {"agree": 6, "disagree": 0}, "mean_difference": 0.0025, "mean_absolute_difference_as_percent_of_the_mean_size": 0.1, "mean_absolute_difference_in_changes_between_members_as_percent_of_their_mean_size": 1.5}}}, {"quantity": "the wurtzite phase's d33 with its plane clamped, in pm/V", "methods_and_checks": ["DFT, for one domain at 0 K, from structures that the learned potential PET-MAD proposed. Each functional has its own relaxations. Against measurements, the constants d of stress-free cells in r²SCAN+rVV10 had errors of −22 to +28% (9 values) in AlN and its alloys."], "members": [{"member": "n = 0 (Al32Sc16N48)", "r²SCAN+rVV10": 12.06, "r²SCAN": 11.32, "PBEsol": 14.52, "LDA": 15.29, "HSE06": 12.17}, {"member": "n = 1 (Al30Sc16HfZnN48)", "r²SCAN+rVV10": 13.02, "r²SCAN": 12.18, "PBEsol": 15.87, "LDA": 16.74, "HSE06": 13.13}, {"member": "n = 2 (Al28Sc16Hf2Zn2N48)", "r²SCAN+rVV10": 14.15, "r²SCAN": 13.06, "PBEsol": 17.89, "LDA": 19.36, "HSE06": 14.19}, {"member": "n = 4 (Al24Sc16Hf4Zn4N48)", "note": "Its own record lists a doubt. The wurtzite phase's softest strain has a modulus of 62 GPa in r²SCAN+rVV10, 66 GPa in r²SCAN, 36 GPa in PBEsol, 18 GPa in LDA and 63 GPa in HSE06, so the constants d that involve it are uncertain.", "r²SCAN+rVV10": 19.53, "r²SCAN": 17.85, "PBEsol": 27.89, "LDA": 36.42, "HSE06": 19.68}], "agreement": {"margin": 0.05, "all methods": {"on_each_member's_sign": {"agree": 4, "disagree": 0}, "on_each_pair's_order": {"agree": 6, "disagree": 0}}, "r²SCAN against r²SCAN+rVV10": {"on_each_member's_sign": {"agree": 4, "disagree": 0}, "on_each_pair's_order": {"agree": 6, "disagree": 0}, "mean_difference": -1.09, "mean_absolute_difference_as_percent_of_the_mean_size": 7.4, "mean_absolute_difference_in_changes_between_members_as_percent_of_their_mean_size": 13.0}, "PBEsol against r²SCAN+rVV10": {"on_each_member's_sign": {"agree": 4, "disagree": 0}, "on_each_pair's_order": {"agree": 6, "disagree": 0}, "mean_difference": 4.35, "mean_absolute_difference_as_percent_of_the_mean_size": 29.6, "mean_absolute_difference_in_changes_between_members_as_percent_of_their_mean_size": 79.0}, "LDA against r²SCAN+rVV10": {"on_each_member's_sign": {"agree": 4, "disagree": 0}, "on_each_pair's_order": {"agree": 6, "disagree": 0}, "mean_difference": 7.26, "mean_absolute_difference_as_percent_of_the_mean_size": 49.4, "mean_absolute_difference_in_changes_between_members_as_percent_of_their_mean_size": 180.4}, "HSE06 against r²SCAN+rVV10": {"on_each_member's_sign": {"agree": 4, "disagree": 0}, "on_each_pair's_order": {"agree": 6, "disagree": 0}, "mean_difference": 0.102, "mean_absolute_difference_as_percent_of_the_mean_size": 0.7, "mean_absolute_difference_in_changes_between_members_as_percent_of_their_mean_size": 1.4}}}, {"quantity": "the wurtzite phase's thickness coupling kt², in %", "methods_and_checks": ["DFT, for one domain at 0 K, from structures that the learned potential PET-MAD proposed. Each functional has its own relaxations. Against measurements, the coupling of stress-free cells in r²SCAN+rVV10 had errors of −4 to +94% (7 values) in AlN and its alloys."], "members": [{"member": "n = 0 (Al32Sc16N48)", "r²SCAN+rVV10": 21.0, "r²SCAN": 19.3, "PBEsol": 24.0, "LDA": 26.4, "HSE06": 21.4}, {"member": "n = 1 (Al30Sc16HfZnN48)", "r²SCAN+rVV10": 22.1, "r²SCAN": 20.3, "PBEsol": 25.6, "LDA": 28.0, "HSE06": 22.5}, {"member": "n = 2 (Al28Sc16Hf2Zn2N48)", "r²SCAN+rVV10": 23.8, "r²SCAN": 21.6, "PBEsol": 28.3, "LDA": 31.5, "HSE06": 24.1}, {"member": "n = 4 (Al24Sc16Hf4Zn4N48)", "r²SCAN+rVV10": 30.5, "r²SCAN": 27.8, "PBEsol": 38.9, "LDA": 47.6, "HSE06": 31.0}], "agreement": {"margin": 0.15, "all methods": {"on_each_member's_sign": {"agree": 4, "disagree": 0}, "on_each_pair's_order": {"agree": 6, "disagree": 0}}, "r²SCAN against r²SCAN+rVV10": {"on_each_member's_sign": {"agree": 4, "disagree": 0}, "on_each_pair's_order": {"agree": 6, "disagree": 0}, "mean_difference": -2.1, "mean_absolute_difference_as_percent_of_the_mean_size": 8.6, "mean_absolute_difference_in_changes_between_members_as_percent_of_their_mean_size": 11.3}, "PBEsol against r²SCAN+rVV10": {"on_each_member's_sign": {"agree": 4, "disagree": 0}, "on_each_pair's_order": {"agree": 6, "disagree": 0}, "mean_difference": 4.85, "mean_absolute_difference_as_percent_of_the_mean_size": 19.9, "mean_absolute_difference_in_changes_between_members_as_percent_of_their_mean_size": 57.0}, "LDA against r²SCAN+rVV10": {"on_each_member's_sign": {"agree": 4, "disagree": 0}, "on_each_pair's_order": {"agree": 6, "disagree": 0}, "mean_difference": 9.02, "mean_absolute_difference_as_percent_of_the_mean_size": 37.1, "mean_absolute_difference_in_changes_between_members_as_percent_of_their_mean_size": 122.2}, "HSE06 against r²SCAN+rVV10": {"on_each_member's_sign": {"agree": 4, "disagree": 0}, "on_each_pair's_order": {"agree": 6, "disagree": 0}, "mean_difference": 0.4, "mean_absolute_difference_as_percent_of_the_mean_size": 1.6, "mean_absolute_difference_in_changes_between_members_as_percent_of_their_mean_size": 2.0}}}, {"quantity": "the wurtzite phase's C33, in GPa", "methods_and_checks": ["DFT, for one domain at 0 K, from structures that the learned potential PET-MAD proposed. Each functional has its own relaxations. Against measurements, the stiffness of stress-free cells in r²SCAN+rVV10 had errors of −16 to +14% (19 values) in AlN and its alloys."], "members": [{"member": "n = 0 (Al32Sc16N48)", "r²SCAN+rVV10": 209.0, "r²SCAN": 213.0, "PBEsol": 185.0, "LDA": 187.0, "HSE06": 208.0}, {"member": "n = 1 (Al30Sc16HfZnN48)", "r²SCAN+rVV10": 202.0, "r²SCAN": 206.0, "PBEsol": 177.0, "LDA": 179.0, "HSE06": 200.0}, {"member": "n = 2 (Al28Sc16Hf2Zn2N48)", "r²SCAN+rVV10": 191.0, "r²SCAN": 197.0, "PBEsol": 165.0, "LDA": 163.0, "HSE06": 190.0}, {"member": "n = 4 (Al24Sc16Hf4Zn4N48)", "r²SCAN+rVV10": 163.0, "r²SCAN": 168.0, "PBEsol": 130.0, "LDA": 116.0, "HSE06": 161.0}], "agreement": {"margin": 1.5, "all methods": {"on_each_member's_sign": {"agree": 4, "disagree": 0}, "on_each_pair's_order": {"agree": 6, "disagree": 0}}, "r²SCAN against r²SCAN+rVV10": {"on_each_member's_sign": {"agree": 4, "disagree": 0}, "on_each_pair's_order": {"agree": 6, "disagree": 0}, "mean_difference": 4.75, "mean_absolute_difference_as_percent_of_the_mean_size": 2.5, "mean_absolute_difference_in_changes_between_members_as_percent_of_their_mean_size": 4.7}, "PBEsol against r²SCAN+rVV10": {"on_each_member's_sign": {"agree": 4, "disagree": 0}, "on_each_pair's_order": {"agree": 6, "disagree": 0}, "mean_difference": -27.0, "mean_absolute_difference_as_percent_of_the_mean_size": 14.1, "mean_absolute_difference_in_changes_between_members_as_percent_of_their_mean_size": 18.8}, "LDA against r²SCAN+rVV10": {"on_each_member's_sign": {"agree": 4, "disagree": 0}, "on_each_pair's_order": {"agree": 6, "disagree": 0}, "mean_difference": -30.0, "mean_absolute_difference_as_percent_of_the_mean_size": 15.7, "mean_absolute_difference_in_changes_between_members_as_percent_of_their_mean_size": 53.7}, "HSE06 against r²SCAN+rVV10": {"on_each_member's_sign": {"agree": 4, "disagree": 0}, "on_each_pair's_order": {"agree": 6, "disagree": 0}, "mean_difference": -1.5, "mean_absolute_difference_as_percent_of_the_mean_size": 0.8, "mean_absolute_difference_in_changes_between_members_as_percent_of_their_mean_size": 2.7}}}]}